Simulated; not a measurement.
{"formula": "Sc3SiTe2", "space_group": "C2/m", "property": "optical response and colour of a metal", "method": {"name": "r²SCAN", "program": "dft", "known_error": "In our tests on 21 metals, its reflectance near 633 nm missed the measured one by 4 percentage points in the median, but by 19 to 28 in copper, TiN and AuAl₂, and in an earlier test by 38 in VN."}, "notes": ["The spectrum is that of independent particles, without local fields or spin–orbit coupling. The free electrons' damping isn't calculated, but taken as 0.1 eV. The transitions between bands are smeared by 0.1 eV, and their lifetimes, which would smooth peaks and dips, are left out.", "A reflectance is a flat surface's at normal incidence, and the colour is that of its mirror reflection in daylight. They and ε are means over polarisations. The film is free-standing and has that mean ε, and the sunlight is AM1.5G. The sphere is far smaller than the wavelength, and a value for a range is a mean over photon energy.", "The lowest plasmon is taken as the first energy at which ε₁ rises through zero with an ε₂ under 2, or under 5 if that zero is sharp. The strongest peak of energy loss can lie far higher."], "structure": {"cell": {"a": 7.023, "b": 12.166, "c": 7.117, "beta": 109.2}, "sites": [["Sc", "4i", 0.285, 0, 0.782], ["Sc", "8j", 0.2465, 0.3214, 0.7772], ["Si", "4g", 0, 0.3322, 0], ["Te", "2a", 0, 0, 0], ["Te", "2d", 0, 0.5, 0.5], ["Te", "4h", 0, 0.1602, 0.5]], "relaxed_in": "r²SCAN", "starting_structure": "a calculated one from the Alexandria database"}, "values": {"unscreened_plasma_energy_of_free_electrons_eV": 3.29, "least_unscreened_plasma_energy_over_polarisations_eV": 2.77, "polarisation_of_plasmon_and_onset": "in the direction in which the crystal conducts best", "lowest_plasmon_eV": 0.86, "interband_onset_eV": null, "width_of_clear_window_above_plasmon_eV": 0.0, "reflectance_percent": {"450 nm": 37, "550 nm": 38, "633 nm": 41, "650 nm": 42}, "permittivity_at_633_nm": {"ε1": 5.9, "ε2": 13}, "interband_ε2": {"0.5 eV": 0.85, "0.75 eV": 1.1, "1 eV": 3.5, "1.25 eV": 9.0, "1.5 eV": 12, "2 eV": 12, "3 eV": 10, "5 eV": 7.8}, "colour_CIELAB": {"L*": 68, "a*": 3, "b*": 2, "C*": 4}, "sunlight_absorbed_by_an_opaque_piece_percent": 60, "daylight_through_a_10_nm_film_percent": 38, "width_of_hyperbolic_range_eV": 0.04, "absorption_of_a_small_sphere_in_water_um2_per_um3": {"400 to 700 nm": 14, "700 to 1350 nm": 4.8}, "mean_interband_ε2_from_800_to_2500_nm": 5.3}, "ground_state": {"method": "r²SCAN", "program": "dft", "energy_above_hull_meV_per_atom": 3, "magnetic_order": "none"}, "notes_on_the_results": {"notes": ["The free electrons' plasma energy is 3.29 eV (3.5 along b, 3.5 along a and 2.8 perpendicular to the ab plane). The plasmon is given for light polarised in the direction in which the crystal conducts best. With the transitions between bands, the lowest plasmon lies at 0.86 eV, where that polarisation's ε₁ rises through zero and ε₂, with the free electrons' part, is 3.8. With such a loss a zero counts only if its width is under a fifth of its energy, and this one's width is 0.15 eV, which depends on the assumed damping.", "Up to 8 eV, the mean ε₂ of the transitions between bands has local peaks of 14 at 1.8 eV and 12 at 3.9 eV. For light polarised in the direction in which the crystal conducts best, the ε₂ of the transitions between bands is already over 1 at 0.3 eV, the lowest energy that is looked at, so no onset is given. It is over 1 at the plasmon, so no clear window, in which it would stay under 1, opens there.", "At 633 nm, depending on the polarisation, the reflectance runs from 40 to 42%, a contrast of 2 points.", "Between 0.5 and 5 eV, a small sphere of it in water absorbs with its most prominent peak at 0.79 eV, where its cross-section for each volume is 14 μm² per μm³ and ε is −4.0 + 4.0i for the polarisation that absorbs most. By 5 eV that cross-section has risen further, to 58. The sphere's plasmon needs ε₁ near −3.5 and a small ε₂.", "From 4.52 eV to 5.12 eV, ε₁ is negative for one polarisation and positive for another, and that is the widest of several such stretches. But to count as hyperbolic it has to be larger in size than ε₂ in both, and no such range is 0.05 eV wide. Within that stretch it comes nearest at 4.73 eV, where ε is −0.78 + 9.1i at 32° from a and 0.74 + 8.3i at 12° from c."]}, "run_times": {"this_property": ["r²SCAN single point with independent-particle optics (12 atoms, 6×6×6 k-mesh, 110 empty bands): 26 min on 16 vCPUs (AMD EPYC)."]}}